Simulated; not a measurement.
{"formula": "Ag2CdP2S6", "space_group": "C2/c", "property": "spin–orbit splittings at the band edges", "method": {"name": "r²SCAN with spin–orbit coupling", "program": "dft", "known_error": "In our tests on 11 semiconductors with no atom heavier than tellurium, r²SCAN's split-off energies were typically 5% under the measured ones (in Carrier and Wei, arXiv:cond-mat/0403409), while its gaps are usually too narrow, and its spin splittings have had only one test against measurement (Sakano et al., arXiv:1205.3005)."}, "notes": ["The bands, and so the gap, were made self-consistent with spin–orbit coupling, with no atom moved.", "The crystal has an inversion, which with time reversal keeps every level twofold, so no band's spins are split.", "The remaining notes are on the crystal's structure and ground state.", "r²SCAN+rVV10 puts Cu's and Ag's filled d levels too high, so such a compound's gap is typically 0.6 to 1.1 eV too narrow, and can close."], "values": {"r²SCAN_gap_without_the_coupling_eV": 2.28, "r²SCAN_gap_with_the_coupling_eV": 2.27, "valence_top_at": "Γ", "conduction_bottom_at": "Γ", "valence_spin_splitting_meV": 0, "valence_spin_splitting_coefficient_α_eV_Å": 0, "conduction_spin_splitting_meV": 0, "conduction_spin_splitting_coefficient_α_eV_Å": 0}, "measured": ["Measured: band gap 2.49 eV (298 K, diffuse reflectance)."], "structure": {"cell": {"a": 6.409, "b": 11.092, "c": 13.393, "beta": 98.34}, "sites": [["Ag", "8f", 0.0422, 0.0831, 0.3644], ["Cd", "4e", 0, 0.4209, 0.25], ["P", "8f", 0.0309, 0.2492, 0.8357], ["S", "8f", 0.068, 0.4106, 0.6161], ["S", "8f", 0.1373, 0.1108, 0.6152], ["S", "8f", 0.1539, 0.2729, 0.122]], "relaxed_in": "r²SCAN+rVV10", "starting_structure": "a calculated one from the Materials Cloud three-dimensional crystals database, as copied in the data set Massive Atomic Diversity"}, "ground_state": {"method": "r²SCAN+rVV10", "program": "dft", "energy_above_hull_meV_per_atom": 0, "magnetic_order": "none"}, "notes_on_the_results": {"notes": ["Without the coupling, neither edge is a threefold level that lies clear of the other bands, so no split-off energy is given."]}, "run_times": {"this_property": ["r²SCAN single point (22 atoms, 24 k-points): 14 s on 4 vCPUs (AMD EPYC).", "r²SCAN single point (22 atoms, 108 k-points): 14 s on 16 vCPUs (AMD EPYC).", "r²SCAN single point with band energies, 2 runs (22 atoms, 24 k-points): 8 s (bands at 21 k-points) and 20 s (bands at 80 k-points) on 16 vCPUs (AMD EPYC).", "r²SCAN+SOC single point with band energies (22 atoms, 24 k-points, with a search for the band edges over many further k-points): 41 s on 16 vCPUs (AMD EPYC).", "Together these used 23 vCPU-minutes."]}}